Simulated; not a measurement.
{"formula": "CsFeF3", "space_group": "C2/c", "property": "orbital make-up of the electronic states", "method": {"name": "r²SCAN+U (U = 2.5 eV on Fe), with Löwdin's projections of the states", "program": "our DFT code", "known_error": "In our tests on eleven compounds of Cr to Ni, VASP's U, which acts on other orbitals than our DFT code's, gave the d states 1 to 9 points more of the valence edge, in one made the lowest empty state another band's, and moved the d states' centre up by up to 0.4 eV and the anion's p down by up to 0.6 in the five where those were compared, while another choice of orbitals often changes a share by 10 to 60% of itself."}, "notes": ["Our DFT code projects the states on free atoms' orbitals, made orthogonal by Löwdin's method, and our own script averages over energy, so counts and shares are approximate.", "A shell's centre is the mean energy of the middle 80% of its filled states, over all its element's atoms, and its marks are the means around their 10% and 90% points. Its count includes its share of the bonds, so a formally empty shell has one too.", "What a shell has below the lowest energy that is counted, as in the 2s bands of N, O and F, is left out, so its count can be short.", "Energies are from the valence-band top, and states are counted down to −12 eV, or −17 for Cs 5p. A shell may have gaps between its marks, so its centre is a mean and needn't be a level. Weight in a distant band can pull a mark far out, and the centre too.", "The U lowers the filled states of the shell that it acts on and raises the empty ones, so these figures depend on its size.", "The shares of the highest filled and the lowest empty state are means over any states that are degenerate with them. Those within 0.3 eV can differ, since a flatter band nearby can outweigh that state.", "The rest of the states lies in shells that aren't named, such as most elements' outer s, or in no orbital, as between the atoms. Most metals' empty p shells aren't projected on, so their neighbours' counts and shares take in part of that weight.", "The empty d shell of Cs isn't projected on, so the other atoms' shares take in part of that weight.", "These states are calculated without spin–orbit coupling, which would split Cs 5p.", "The remaining notes are on the crystal's structure and ground state.", "In our tests on five chlorides and bromides, the gap in r²SCAN with a U was up to 1.5 eV too narrow. We have tested no fluoride, whose gap may be several eV too narrow.", "r²SCAN+U can choose the wrong magnetic order, or give one to a crystal that really has none.", "With a U, an order of the d orbitals can distort a crystal far more than it really does."], "caution": "The crystal's structure or ground state is in some doubt; see the notes after the results.", "structure": {"cell": {"a": 6.135, "b": 10.73, "c": 14.889, "beta": 90.57}, "sites": [["Cs", "4e", 0, 0.0062, 0.25], ["Cs", "8f", 0.0036, 0.3315, 0.5962], ["Fe", "4a", 0, 0, 0], ["Fe", "8f", 0.0025, 0.3375, 0.1522], ["F", "4e", 0, 0.4827, 0.25], ["F", "8f", 0.0031, 0.1682, 0.0777], ["F", "8f", 0.2144, 0.2673, 0.2443], ["F", "8f", 0.2371, 0.0791, 0.9249], ["F", "8f", 0.2391, 0.4151, 0.419]], "relaxed_in": "r²SCAN+U (U = 2.5 eV on Fe)", "starting_structure": "a measured one from the Crystallography Open Database"}, "values": {"filled_shells": {"Cs 5p": {"electrons_per_atom": 6.0, "centre_eV": -7.48, "lower_mark_eV": -8.0, "upper_mark_eV": -5.4}, "Fe 3d": {"electrons_per_atom": 6.1, "centre_eV": -3.38, "lower_mark_eV": -6.3, "upper_mark_eV": -0.4}, "F 2p": {"electrons_per_atom": 5.8, "centre_eV": -4.63, "lower_mark_eV": -6.5, "upper_mark_eV": -3.2}}, "shares_within_0.3_eV_of_the_valence_band_top_percent": {"Fe 3d": 93, "F 2p": 7, "the rest": 1}, "shares_within_0.3_eV_of_the_conduction_band_bottom_percent": {"Fe 3d": 95, "F 2p": 3, "the rest": 2}, "shares_of_the_highest_filled_state_percent": {"Fe 3d": 92, "F 2p": 8}, "shares_of_the_lowest_empty_state_percent": {"Fe 3d": 88, "F 2p": 3, "the rest": 9}, "other_spins_edge_below_the_valence_band_top_eV": 0.19, "other_spins_edge_above_the_conduction_band_bottom_eV": 0.1, "top_and_bottom_have_opposite_spins": false}, "ground_state": {"method": "r²SCAN+U", "program": "our DFT code", "energy_above_hull_meV_per_atom": 0, "magnetic_order": "ferrimagnetic"}, "notes_on_the_results": {"notes": ["The highest energy at which Cs 5p holds most of the states is −7.15 eV, and the next band begins 0.15 eV above that.", "The remaining notes are on the crystal's structure and ground state.", "The crystal's relaxation began in space group P6_3/mmc with 30 atoms in the primitive cell, and didn't keep that symmetry.", "The electrons with a U may settle in several states, and this is the lowest that a search found in this cell."]}, "run_times": {"this_property": ["Our DFT code, r²SCAN+U single point with density of states (30 atoms, 75 k-points, 484-point k-mesh for the density of states, spin-polarised): 6.3 min on 16 vCPUs (AMD EPYC)."]}}